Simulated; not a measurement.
{"formula": "CaScMg", "space_group": "P4/nmm", "property": "plasma frequency and Fermi velocity", "method": {"name": "r²SCAN", "program": "The DFT code and BoltzTraP2 26.3.1", "known_error": "In our tests on 28 metals, its plasma frequencies missed the measured ones by 13% in the median and were mostly too high, most of all in the magnets Fe and FeSn, at 1.7 and 2.6 times the measured."}, "notes": ["BoltzTraP2 interpolated the bands from 1026 irreducible k-points. The sums over the Fermi surface are at 300 K, without spin–orbit coupling. The plasma frequency is Drude's, unscreened. All electrons are taken to have one mean free path λ, which isn't calculated. Correlations that make electrons heavier are left out.", "These are the figures of the magnetic order that is given, and can change much with that order.", "The remaining notes are on the crystal's structure and ground state.", "r²SCAN can give a metal moments that are too large, or that the real one lacks, and can choose the wrong order."], "structure": {"origin_choice": 2, "cell": {"a": 3.744, "c": 12.581}, "sites": [["Ca", "2c", 0.25, 0.25, 0.1213], ["Sc", "2c", 0.25, 0.25, 0.428], ["Mg", "2c", 0.25, 0.25, 0.7037]], "relaxed_in": "r²SCAN", "starting_structure": "a calculated one from the Alexandria database"}, "values": {"plasma_frequency_eV": 2.34, "rms_fermi_velocity_1e5_m_per_s": 3.22, "resistivity_times_mean_free_path_1e-16_ohm_m2": 32.6, "lowest_plasma_frequency_eV": 0.64, "highest_plasma_frequency_eV": 2.84, "resistivity_times_mean_free_path_along_best_axis_1e-16_ohm_m2": 22.8, "resistivity_times_mean_free_path_along_worst_axis_1e-16_ohm_m2": 227}, "ground_state": {"method": "r²SCAN", "program": "dft", "energy_above_hull_meV_per_atom": 49, "magnetic_order": "antiferromagnetic"}, "notes_on_the_results": {"notes": ["The plasma frequency is 2.84 eV in the ab plane and 0.64 along c, with a root mean square of 2.34. On their own k-mesh, these sums have 0.60 states per eV and atom at the Fermi level.", "The resistivity times λ is 22.8 × 10⁻¹⁶ Ω m² in the ab plane and 227 along c, with a harmonic mean of 32.6."]}, "run_times": {"this_property": ["r²SCAN single point with band energies, 10 runs (12 atoms, 242 k-points, spin-polarised): from 21 s (bands at 36 k-points) to 94 s (bands at 320 k-points) on 16 vCPUs (AMD EPYC), summing to 9.3 min.", "BoltzTraP2, band interpolation and Boltzmann transport, 5 runs (12 atoms): from 5 s (20 bands, 36 irreducible k-points) to 14 s (22 bands, 1,026 irreducible k-points) on 4 vCPUs (Intel Xeon), summing to 38 s.", "Together these used 2.5 vCPU-hours."]}}